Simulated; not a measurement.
{"formula": "Y2Ni3PtGa2", "space_group": "P3m1", "property": "electric field gradients and quadrupole couplings", "method": {"name": "r²SCAN", "program": "our DFT code", "known_error": "These runs use's own PAW data, which differ from the ground state's."}, "notes": ["The gradients are for atoms at rest. Vzz is the tensor's principal value of largest size. A coupling is the size of eQVzz/h, for the isotope's tabulated quadrupole moment Q (Stone, IAEA, INDC(NDS)-0833, 2021). A site's number counts its element's sites in the structure's order.", "Spin–orbit coupling is left out, which can move the gradients at and beside Pt. In our tests it moved some heavy elements' by next to nothing, and Bi's in Bi₂Se₃ by over half.", "We haven't compared a gradient at Pt with measurement, so the known error doesn't cover it."], "values": {"sites": {"Y1": {"Vzz_1e21_V_per_m2": -5.39, "asymmetry": 0.0}, "Y2": {"Vzz_1e21_V_per_m2": -7.52, "asymmetry": 0.0}, "Ni1": {"Vzz_1e21_V_per_m2": 2.0, "asymmetry": 0.0, "isotope": "61Ni", "quadrupole_coupling_size_MHz": 7.82, "highest_NQR_line_MHz": 3.91}, "Ni2": {"Vzz_1e21_V_per_m2": -0.48, "asymmetry": 0.0, "isotope": "61Ni", "quadrupole_coupling_size_MHz": 1.88, "highest_NQR_line_MHz": 0.942}, "Ni3": {"Vzz_1e21_V_per_m2": 2.27, "asymmetry": 0.0, "isotope": "61Ni", "quadrupole_coupling_size_MHz": 8.9, "highest_NQR_line_MHz": 4.45}, "Pt": {"Vzz_1e21_V_per_m2": 9.53, "asymmetry": 0.0, "Vzz_axis": "along c"}, "Ga1": {"Vzz_1e21_V_per_m2": 11.9, "asymmetry": 0.0, "isotope": "69Ga", "quadrupole_coupling_size_MHz": 49.2, "highest_NQR_line_MHz": 24.6}, "Ga2": {"Vzz_1e21_V_per_m2": 9.55, "asymmetry": 0.0, "isotope": "69Ga", "quadrupole_coupling_size_MHz": 39.5, "highest_NQR_line_MHz": 19.7}}}, "structure": {"cell": {"a": 4.174, "c": 9.002}, "sites": [["Y", "1a", 0, 0, 0], ["Y", "1b", "1/3", "2/3", 0.4896], ["Ni", "1a", 0, 0, 0.3036], ["Ni", "1a", 0, 0, 0.6751], ["Ni", "1b", "1/3", "2/3", 0.1889], ["Pt", "1b", "1/3", "2/3", 0.8173], ["Ga", "1c", "2/3", "1/3", 0.247], ["Ga", "1c", "2/3", "1/3", 0.7308]], "relaxed_in": "r²SCAN", "starting_structure": "a calculated one from the Open Quantum Materials Database"}, "ground_state": {"method": "r²SCAN", "program": "our DFT code", "energy_above_hull_meV_per_atom": 76, "magnetic_order": "none"}, "notes_on_the_results": {"notes": ["By Löwdin's projections in our DFT code, Pt's d orbitals hold 9.04 electrons, and dxy + dx²−y² − (dxz + dyz)/2 − dz² is −0.08, with z along the axis of Vzz. These counts move charge from anions to cations, so they compare only between sites with like neighbours, and to about 0.03 electron. A positive imbalance makes Vzz more positive, but uneven p orbitals, which aren't counted, often outweigh it.", "The gradient at Pt is what is left of large parts that cancel.", "The gradient at Ni1, Ni2 and Ni3 is less sure than the known error says. In our repeats of gradients over 0.3 × 10²¹ V/m² that passed our other checks, our DFT code's and VASP's sizes differed by over a quarter at 17 of 48 sites of Ni, against 4% of the sites of most other elements.", "At Y1, Y2, Ni1, Ni2, Ni3, Ga1 and Ga2, a coarser mesh of k-points may change the gradient by up to a quarter, or by 0.04 × 10²¹ V/m² where it is small."]}, "run_times": {"this_property": ["Our DFT code, r²SCAN single point with electric field gradients (8 atoms, 3,087 k-points): 4.2 min on 4 vCPUs (Intel Xeon).", "Our DFT code, r²SCAN single point with electric field gradients on a coarser k-mesh as a check (8 atoms, 1,575 k-points): 51 s on 4 vCPUs (Intel Xeon).", "Our DFT code, r²SCAN single point (8 atoms, 882 k-points): 67 s on 4 vCPUs (Intel Xeon).", "Together these used 25 vCPU-minutes."]}}